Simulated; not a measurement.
{"property": "migration barrier, by several methods", "host": "ZrSiO4", "host_structure": "zircon-type", "defect": "interstitial Ti", "charge": 2, "unpaired_electrons": 2, "definition": "The highest point of the lowest path that was found on which the guest can travel without end in at least one direction, counted from the defect's lowest form (a form is a relaxed local minimum), at a fixed charge and spin. As for diffusion in equilibrium, the path needn't pass through that form, though a guest that starts there has to get out of it first. The guest may take a host atom's site while that atom stays beside it (within 3.3 Å for the lowest form, unless the path has a lower one, and about 4.7 Å on the way, or 0.3 Å more in the larger cell). It leaves out the energy to form the defect, and any trapping at others. That path is r²SCAN's, for travel along [0 0 1]. A rough first look in r²SCAN tried the charges +4, +3 and +2. This one was taken as the lowest of those over part of the gap. It needn't be the stable one at a given Fermi level.", "in_every_method": "The structures are r²SCAN's, in fixed supercells on the host's r²SCAN lattice, and the other methods' values are at those. A method shares the doubts of those that it builds on. There is no zero-point, thermal or spin–orbit term, and the two functionals have no added dispersion term. The number of unpaired electrons is held. A charged cell has a uniform background, and no correction, which would nearly cancel in a barrier.", "check_against_measurements": "The only measured barriers of interstitials in oxides were of H, Li and He in TiO₂, SnO₂ and In₂O₃. The methods agreed far better with each other than with those. The search can miss a lower form or path, which no later method would mend, and a measured barrier can include trapping or be along a harder direction.", "methods": [{"method": "r²SCAN", "program": "dft", "how": "Plane-wave PAW DFT, on the host's r²SCAN lattice, with the supercell fixed and all atoms free. Forms were relaxed from many starts and joined by climbing-image elastic bands, in r²SCAN at 420 eV, in 96 sites with one mean-value k-point. The search then went on from its low forms and hops in 324 sites with the Γ point. In all it took 123 relaxations and 66 bands in r²SCAN. r²SCAN's barrier is from single points on the deciding structures, at 520 eV with one mean-value k-point. Those runs were made earlier, and aren't among the times below.", "known_error": "It missed 5 measured barriers in oxides by 0.42 eV on average (at worst 1.16 too low).", "barrier_eV": 0.31}, {"method": "HSE06", "program": "dft", "how": "r²SCAN's value, plus the change from r²SCAN to HSE06 in self-consistent single points, in 96 sites at 520 eV with one mean-value k-point.", "known_error": "It missed 5 measured barriers in oxides by 0.44 eV on average (at worst 1.17 too low).", "barrier_eV": 0.32}, {"method": "RPA+ on r²SCAN's orbitals", "program": "dft", "how": "r²SCAN's value, plus the change from r²SCAN to exact exchange with random-phase correlation and a local short-range correction, evaluated once on r²SCAN's orbitals. That is for the whole cell of 96 sites at 500 eV, without the cores' correlation, at the one k-point (½, ½, 0).", "known_error": "It missed 5 measured barriers in oxides by 0.47 eV on average (at worst 1.16 too low). Another k-point moved its change by up to 0.24 eV in a test with a small gap, and by 0.03 or less in four others.", "barrier_eV": 0.34, "each_run_with_its_scf": ["30.3 minutes on 32 vCPUs, with 27 GiB", "30.2 minutes on 32 vCPUs, with 27 GiB"]}, {"method": "RPA+ on HSE06's orbitals", "program": "dft", "how": "HSE06's value, plus the change from HSE06 to exact exchange with random-phase correlation and a local short-range correction, evaluated once on HSE06's orbitals. That is for the whole cell of 96 sites at 500 eV, without the cores' correlation, at the one k-point (½, ½, 0).", "known_error": "It missed 5 measured barriers in oxides by 0.47 eV on average (at worst 1.16 too low). Other k-points moved its change by up to 0.05 eV in five hops in Si and Ge.", "barrier_eV": 0.32, "each_run_with_its_scf": ["37.9 minutes on 32 vCPUs, with 41 GiB", "37.0 minutes on 32 vCPUs, with 41 GiB"]}, {"method": "CCSD(T) embedded in RPA+", "program": "dft", "how": "The value in RPA+ on HSE06's orbitals, plus the change when coupled cluster with singles, doubles and perturbative triples replaces it for 58 electrons on and around 1 Ti and 6 O, in the same cell and at the same k-point. It keeps about 8 to 11 virtual natural orbitals for each occupied one, with an MP2 correction for more. The rest of the crystal stays in RPA+.", "known_error": "It missed 5 measured barriers in oxides by 0.46 eV on average (at worst 1.13 too low). A larger region or more virtual orbitals moved it by up to 0.03 eV in five simple closed-shell hops.", "barrier_eV": 0.32, "each_run_with_its_scf_and_rpa": ["113.4 minutes on 60 vCPUs, with 93 GiB", "90.6 minutes on 60 vCPUs, with 94 GiB"]}], "warnings_in_those_runs": {"correlation_precision": "With these settings, the correlated method runs partly below double precision."}, "structures": {"about": "r²SCAN's places in the smaller cell, in Å, of the atoms near the change, at the minimum and then at the saddle, where like atoms are paired by nearness. The saddle needn't lie beside the minimum, so the arrows needn't show a single hop, and an atom's periodic image may be nearer to the guest than the place that is shown. A star marks CCSD(T)'s region.", "unit_cell_ang": [[6.624, 0.0, 0.0], [0.0, 6.624, 0.0], [0.0, 0.0, 5.988]], "supercell_ang": [[-6.624, 6.624, 5.988], [6.624, -6.624, 5.988], [6.624, 6.624, -5.988]], "atoms": ["Ti* 0.00 0.00 0.00 → 0.04 0.10 -0.63", "O* 1.97 -0.38 -0.27 → 1.92 -0.42 -0.28", "O* -0.46 1.66 -1.15 → -0.49 1.93 -1.20", "O* -1.97 -0.39 0.28 → -1.73 -0.37 0.21", "O* -0.39 -1.42 -1.50 → -0.44 -1.58 -1.67", "O* 0.46 1.65 1.15 → 0.46 1.55 1.05", "O* 0.38 -1.41 1.50 → 0.43 -1.55 1.70", "O 1.67 0.52 -2.63 → 1.48 0.53 -2.53", "Si -1.84 -1.67 -0.75 → -1.81 -1.72 -0.75", "Si 1.84 -1.67 0.76 → 1.77 -1.66 0.78", "Zr 1.81 1.86 -0.81 → 1.87 1.96 -0.75", "Zr -1.81 1.86 0.82 → -1.75 1.86 0.79", "Si -1.69 1.73 -2.24 → -1.73 1.81 -2.27", "Zr 1.74 -1.60 -2.25 → 1.77 -1.66 -2.27", "O -1.69 0.49 -3.29 → -1.66 0.52 -3.25", "O -1.66 0.52 2.64 → -1.65 0.53 2.63", "Zr -1.74 -1.60 2.26 → -1.66 -1.59 2.28"]}, "run_times": ["r²SCAN single point, in the DFT code, 2 runs (97 atoms): 18 to 22 s each on 16 vCPUs (AMD EPYC).", "HSE06 single point, in the DFT code, 2 runs (97 atoms): 111 to 131 s each on 16 vCPUs (AMD EPYC).", "RPA+ single point on r²SCAN's orbitals, in the DFT code, 2 runs (97 atoms): 1,815 to 1,821 s each on 32 vCPUs (AMD EPYC).", "RPA+ single point on HSE06's orbitals, in the DFT code, 2 runs (97 atoms): 2,219 to 2,276 s each on 32 vCPUs (AMD EPYC).", "CCSD(T) within RPA+ single point on HSE06's orbitals, in the DFT code, 2 runs (97 atoms): 5,437 to 6,805 s each on 60 vCPUs (Intel Xeon)."]}